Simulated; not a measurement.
{"molecule": "TiCl2(OH)", "what": "How dichloro(hydroxo)titanium ionises, takes up an electron and breaks into ions, in the gas", "formula": "HCl2OTi", "ligands": {"OH": "hydroxo"}, "about": "Each species is calculated as one molecule in vacuum, in its lowest form found. Molecules are chosen to fill series, and some have never been made.", "series": ["The ions of MCl2(OH), in the gas", "The ions of Ti(OH)X2, in the gas", "The ions of TiCl2X, in the gas", "The ions of TiClₙ(OH), in the gas", "The ions of TiCl₃₋ₙ(OH)ₙ, in the gas", "The ions of TiCl2(OH)ₙ, in the gas", "Ions by the loss of Cl from MCl2(OH), in the gas", "Ions by the loss of X from Ti(OH)X2, in the gas", "Ions by the loss of Cl from TiCl2X, in the gas", "Ions by the loss of Cl from TiClₙ(OH), in the gas", "Ions by the loss of Cl from TiCl₃₋ₙ(OH)ₙ, in the gas", "Ions by the loss of Cl from TiCl2(OH)ₙ, in the gas", "Ions by the loss of OH from MCl2(OH), in the gas", "Ions by the loss of OH from Ti(OH)X2, in the gas", "Ions by the loss of X from TiCl2X, in the gas", "Ions by the loss of OH from TiClₙ(OH), in the gas", "Ions by the loss of OH from TiCl₃₋ₙ(OH)ₙ, in the gas"], "method": {"program": "PySCF 2.15.1, with density fitting. Our own code converges most of its orbitals, by direct minimisation, moves the atoms, and does some of its sums in a faster order.", "structures": "Relaxed in ωB97X-D3(BJ) and def2-TZVP (def2-SVP on C and H past 12 atoms), with core potentials beyond Kr, and with diffuse s and p functions for an anion. Differences of its forces gave the harmonic vibrations. Hirshfeld's charges and spins rest on spherical, spin-restricted Hartree–Fock atoms in their ground configurations, with fractional fillings.", "search": "A neutral's shapes, conformers and spins were searched with the learned potential OrbMol-v2, and then with DFT. Each ion was relaxed in its likely spins, first in def2-SVP, from the neutral's structure, from forms that the potential proposed and, with up to 8 atoms, from stretched and bent ones. It's the lowest form that any start reached, even if its bonds changed. Other isomers weren't searched for, and may lie lower.", "energies": "Differences of single points on those structures, with all electrons and scalar relativity (X2C), in x2c-TZVPPall with diffuse s, p and d functions (on H, x2c-TZVPall with a diffuse s). Each electronic state is the lowest found in ωB97X-D3(BJ), and the other methods start from it. Open shells are unrestricted, and so is a singlet where that was found to lower it. The main method is ωB97M-V, whose VV10 term is added after convergence, and B2GP-PLYP is a double hybrid. Each species has the spin that is lowest in ωB97M-V, unless all three other functionals put another lower. PBE0, and r²SCAN more so, tend to spread a hole or an extra electron too widely, which makes such ions too stable. An anion counts only if it holds its electron, in ωB97M-V and at its own structure, since the energy of one that doesn't depends on the basis.", "CCSD(T)": "On BHandHLYP's determinant of the same state, in x2c-QZVPPall with diffuse s to f functions (on H, x2c-TZVPPall with diffuse s and p). The empty orbitals are cut to the natural ones with fillings over about 10⁻⁴, and MP2 adds the rest. The valence is correlated, with the outer core of groups 1 to 12 and the filled d shell of groups 13 and 14. It isn't extrapolated to a complete basis.", "shared_terms": "Every method's value includes the same spin–orbit shift, from two-component X2C with Boettger's screening, in a split-valence basis, with 30% exact and 70% non-collinear Slater exchange, whose spin part is scaled where a transition metal's spin would otherwise change. In tests that scaling itself lowered a state by up to 0.14 eV (2% of an ionisation energy), and which states had it isn't recorded. The shift can also miss much of a degenerate level's lowering, which matters most in small radicals of heavy metals. Adiabatic values and thresholds are for 0 K, with the same unscaled zero-point energies. Vertical ones have none. An affinity is positive where the anion lies below the neutral.", "neutrals_whose_search_was_refined_in_PBE0-D3(BJ)_in_dft": ["TiCl2(OH)", "TiCl2", "OH"]}, "checks_against_measurements": ["On 24 measured vertical ionisation energies of transition metals' compounds (d⁰ and d¹⁰ halides and oxides, metallocenes and two carbonyls), ωB97M-V is off by a mean of 0.22 eV (2.3%), which passes the limit of 5% that was set beforehand, as do its trends. It had no case like this one, so this counts as unchecked.", "On 23 measured adiabatic ionisation energies of transition metals' compounds (small oxides, carbonyls, Cp compounds and three monofluorides), ωB97M-V is off by a mean of 0.22 eV (2.9%), which passes the limit of 5% that was set beforehand, as do its trends. It had no case like this one, so this counts as unchecked.", "On 36 measured adiabatic electron affinities of transition metals' compounds (mostly oxides and carbonyls, with only two halides), ωB97M-V is off by a mean of 0.20 eV (9.8%), which passes the limit of 12% that was set beforehand, as do its trends. It had no case like this one, so this counts as unchecked.", "On 14 measured vertical detachment energies (two thirds of them of metal halides' closed-shell anions), ωB97M-V is off by a mean of 0.13 eV (2.7%), but that is too few to judge. It gave no value for 1 more. Its mean signed error is -2.0%, and its largest is 0.22 eV. Its differences between related molecules are 17% off, and 5 of the 5 that are clearly not zero have the right sign. The other methods' mean errors are PBE0-D3(BJ) 11.1% on 14, r²SCAN-D4 15.0% on 14, B2GP-PLYP-D3(BJ) 5.4% on 14, CCSD(T) 1.2% on 14.", "On 16 measured thresholds of dissociative ionisation (of halomethanes, three hydrides and three carbonyls), ωB97M-V is off by a mean of 0.25 eV (2.1%), which passes the limit of 3% that was set beforehand, as do its trends. It had no case like this one, so this counts as unchecked.", "Vertical affinities and the other thresholds have no check of their own."], "check_of_the_search": "120 of these molecules, of up to 25 atoms, were drawn at random and calculated again from other starts, with twice the search. Of 63 main-group ones, 59 kept their ionisation energies and adiabatic affinity within 0.05 eV (about 0.5% of an ionisation energy), and in 1 a value changed by over 0.2 eV or only one search found the ion. Of 57 with a transition metal, 54 kept their ionisation energies and adiabatic affinity within 0.05 eV (about 0.5% of an ionisation energy), and in none a value changed by over 0.2 eV or only one search found the ion.", "check_in_a_second_code": "Psi4 1.11 repeated ωB97M-V's single points for 56 small molecules drawn at random, from its own first guess and with no search for the electronic state. Of 99 adiabatic ionisation energies and affinities, 88 agree within 0.02 eV (about 0.2% of an ionisation energy, or 1% of an affinity), and 9 differ by over 0.1 eV. In 8 of those Psi4's total energies are the higher, as they would be if it stopped in a higher state. The median difference is 0.3 meV. ", "doubts": ["Some of these results are doubtful; see the notes after them."], "ionisation": {"vertical_ionisation_energy": {"eV": {"ωB97M-V": 8.97, "PBE0-D3(BJ)": 8.79, "r²SCAN-D4": 8.44, "B2GP-PLYP-D3(BJ)": 8.59, "CCSD(T)": 8.7}, "agreement": "They agree on its sign, and span 0.53 eV (6% of ωB97M-V's).", "of_which_eV": {"spin–orbit": 0.0}}, "adiabatic_ionisation_energy": {"eV": {"ωB97M-V": 8.68, "PBE0-D3(BJ)": 8.5, "r²SCAN-D4": 8.21, "B2GP-PLYP-D3(BJ)": 8.36, "CCSD(T)": 8.45}, "agreement": "They agree on its sign, and span 0.47 eV (5% of ωB97M-V's).", "of_which_eV": {"zero-point": 0.03, "spin–orbit": 0.0}}, "the_ion's_relaxation_from_the_neutral's_structure_in_ωB97M-V_eV": -0.32, "the_orbital_that_is_emptied_in_ωB97M-V": {"percent_on": {"Ti 3d": 79, "Ti 4s": 12, "beyond the free atoms' filled and partly filled shells": 7}, "rms_radius_Å": 1.1, "without_that_electron_it_is_a": "singlet"}}, "attachment": {"vertical_electron_affinity": {"eV": {"ωB97M-V": 0.98, "PBE0-D3(BJ)": 0.99, "r²SCAN-D4": 0.85, "B2GP-PLYP-D3(BJ)": 0.91, "CCSD(T)": 0.92}, "agreement": "They agree on its sign, and span 0.14 eV (14% of ωB97M-V's).", "of_which_eV": {"spin–orbit": 0.0}}, "adiabatic_electron_affinity": {"eV": {"ωB97M-V": 1.45, "PBE0-D3(BJ)": 1.36, "r²SCAN-D4": 1.2, "B2GP-PLYP-D3(BJ)": 1.32, "CCSD(T)": 1.28}, "agreement": "They agree on its sign, and span 0.25 eV (17% of ωB97M-V's).", "of_which_eV": {"zero-point": 0.05, "spin–orbit": 0.0}}, "anion's_vertical_detachment_energy": {"eV": {"ωB97M-V": 1.88, "PBE0-D3(BJ)": 1.83, "r²SCAN-D4": 1.65, "B2GP-PLYP-D3(BJ)": 1.76, "CCSD(T)": 1.77}, "agreement": "They agree on its sign, and span 0.23 eV (12% of ωB97M-V's).", "of_which_eV": {"spin–orbit": 0.0}}, "the_ion's_relaxation_from_the_neutral's_structure_in_ωB97M-V_eV": -0.42, "the_extra_electron's_orbital_in_the_relaxed_anion_in_ωB97M-V": {"percent_on": {"Ti 3d": 85, "Cl 3p": 9, "beyond the free atoms' filled and partly filled shells": 6}, "rms_radius_Å": 1.2, "without_that_electron_it_is_a": "doublet"}}, "breaking": {"a_threshold_is": "The least energy that an electron has to bring, for two parts at rest in their lowest forms. An ion can appear later than that, since no barrier or rate of breaking is calculated, and attachment happens only at the molecule's resonances, which aren't calculated either. A negative threshold means that the step gives out energy. To break a bond into neutrals or an ion pair, an electron usually has to excite the molecule first, which can take several eV more than the energy given. Only the breaks that are listed were calculated, and another, such as one within a ligand or the loss of H2 or HX, may need less.", "breaks": [{"parts": [{"species": "TiCl(OH)", "name": "chloro(hydroxo)titanium", "spins": {"TiCl(OH)": "triplet", "TiCl(OH)⁺": "doublet", "TiCl(OH)⁻": "doublet"}, "in_ωB97M-V_eV": {"adiabatic ionisation energy": 7.42, "adiabatic electron affinity": 0.92}}, {"species": "Cl", "name": "chlorine atom", "spins": {"Cl": "doublet", "Cl⁺": "triplet", "Cl⁻": "singlet"}, "in_ωB97M-V_eV": {"adiabatic ionisation energy": 12.99, "adiabatic electron affinity": 3.59}}], "thresholds": [{"bond dissociation energy at 0 K": "TiCl2(OH) → TiCl(OH) + Cl", "eV": {"ωB97M-V": 4.65, "PBE0-D3(BJ)": 4.67, "r²SCAN-D4": 4.85, "B2GP-PLYP-D3(BJ)": 4.67, "CCSD(T)": 4.77}, "agreement": "They agree on its sign, and span 0.20 eV (4% of ωB97M-V's).", "of_which_eV": {"zero-point": -0.03, "spin–orbit": -0.04}}, {"dissociative ionisation": "e⁻ + TiCl2(OH) → TiCl(OH)⁺ + Cl + 2 e⁻", "eV": {"ωB97M-V": 12.06, "PBE0-D3(BJ)": 12.07, "r²SCAN-D4": 12.2, "B2GP-PLYP-D3(BJ)": 12.11, "CCSD(T)": 12.24}, "agreement": "They agree on its sign, and span 0.18 eV (1% of ωB97M-V's).", "of_which_eV": {"zero-point": -0.02, "spin–orbit": -0.04}, "dissociation_energy_of_TiCl2(OH)⁺_into_these_in_ωB97M-V_eV": 3.38}, {"dissociative ionisation": "e⁻ + TiCl2(OH) → TiCl(OH) + Cl⁺ + 2 e⁻", "eV": {"ωB97M-V": 17.63, "PBE0-D3(BJ)": 17.64, "r²SCAN-D4": 17.87, "B2GP-PLYP-D3(BJ)": 17.55, "CCSD(T)": 17.67}, "agreement": "They agree on its sign, and span 0.32 eV (2% of ωB97M-V's).", "of_which_eV": {"zero-point": -0.03, "spin–orbit": -0.01}, "dissociation_energy_of_TiCl2(OH)⁺_into_these_in_ωB97M-V_eV": 8.95}, {"dissociative attachment": "e⁻ + TiCl2(OH) → TiCl(OH)⁻ + Cl", "eV": {"ωB97M-V": 3.73, "PBE0-D3(BJ)": 3.99, "r²SCAN-D4": 4.16, "B2GP-PLYP-D3(BJ)": 3.96, "CCSD(T)": 3.87}, "agreement": "They agree on its sign, and span 0.43 eV (12% of ωB97M-V's).", "of_which_eV": {"zero-point": -0.06, "spin–orbit": -0.04}, "dissociation_energy_of_TiCl2(OH)⁻_into_these_in_ωB97M-V_eV": 5.18}, {"dissociative attachment": "e⁻ + TiCl2(OH) → TiCl(OH) + Cl⁻", "eV": {"ωB97M-V": 1.06, "PBE0-D3(BJ)": 1.15, "r²SCAN-D4": 1.28, "B2GP-PLYP-D3(BJ)": 1.16, "CCSD(T)": 1.25}, "agreement": "They agree on its sign, and span 0.22 eV (21% of ωB97M-V's).", "of_which_eV": {"zero-point": -0.03, "spin–orbit": 0.0}, "dissociation_energy_of_TiCl2(OH)⁻_into_these_in_ωB97M-V_eV": 2.51}, {"ion pair": "e⁻ + TiCl2(OH) → TiCl(OH)⁺ + Cl⁻ + e⁻", "eV": {"ωB97M-V": 8.48, "PBE0-D3(BJ)": 8.55, "r²SCAN-D4": 8.63, "B2GP-PLYP-D3(BJ)": 8.6, "CCSD(T)": 8.72}, "agreement": "They agree on its sign, and span 0.24 eV (3% of ωB97M-V's).", "of_which_eV": {"zero-point": -0.02, "spin–orbit": 0.0}}]}, {"parts": [{"species": "TiCl2", "name": "titanium dichloride", "spins": {"TiCl2": "triplet"}, "notes": ["Its ions weren't calculated here."]}, {"species": "OH", "name": "hydroxyl radical", "spins": {"OH": "doublet", "OH⁺": "triplet", "OH⁻": "singlet"}, "in_ωB97M-V_eV": {"adiabatic ionisation energy": 12.98, "adiabatic electron affinity": 1.7}}], "thresholds": [{"bond dissociation energy at 0 K": "TiCl2(OH) → TiCl2 + OH", "eV": {"ωB97M-V": 4.87, "PBE0-D3(BJ)": 4.84, "r²SCAN-D4": 5.04, "B2GP-PLYP-D3(BJ)": 4.95, "CCSD(T)": 5.11}, "agreement": "They agree on its sign, and span 0.27 eV (6% of ωB97M-V's).", "of_which_eV": {"zero-point": -0.12, "spin–orbit": 0.0}}, {"dissociative ionisation": "e⁻ + TiCl2(OH) → TiCl2 + OH⁺ + 2 e⁻", "eV": {"ωB97M-V": 17.84, "PBE0-D3(BJ)": 17.8, "r²SCAN-D4": 18.03, "B2GP-PLYP-D3(BJ)": 17.88, "CCSD(T)": 18.04}, "agreement": "They agree on its sign, and span 0.24 eV (1% of ωB97M-V's).", "of_which_eV": {"zero-point": -0.16, "spin–orbit": 0.0}, "dissociation_energy_of_TiCl2(OH)⁺_into_these_in_ωB97M-V_eV": 9.16}, {"dissociative attachment": "e⁻ + TiCl2(OH) → TiCl2 + OH⁻", "eV": {"ωB97M-V": 3.16, "PBE0-D3(BJ)": 3.26, "r²SCAN-D4": 3.42, "B2GP-PLYP-D3(BJ)": 3.22, "CCSD(T)": 3.33}, "agreement": "They agree on its sign, and span 0.26 eV (8% of ωB97M-V's).", "of_which_eV": {"zero-point": -0.12, "spin–orbit": 0.0}, "dissociation_energy_of_TiCl2(OH)⁻_into_these_in_ωB97M-V_eV": 4.61}]}], "notes": ["Some or all of the channels that give an ion of TiCl2 are missing here, and they may need much less than those given."]}, "structures": [{"species": "TiCl2(OH)", "spin": "doublet", "⟨S²⟩_in_ωB97M-V": 0.75, "in_ωB97X-D3(BJ)": {"parts": [{"part": "Ti", "count": 1, "Hirshfeld_charge_e": 0.55, "Hirshfeld_spin": 0.99}, {"part": "Cl", "count": 2, "distances_Å": {"Ti–Cl": 2.216}, "Hirshfeld_charge_e": -0.2, "Hirshfeld_spin": 0.01}, {"part": "OH", "count": 1, "distances_Å": {"Ti–O": 1.763}, "Hirshfeld_charge_e": -0.14, "Hirshfeld_spin": 0.0}], "angles_degrees": {"Cl–Ti–Cl": [120], "Cl–Ti–O": [120]}, "zero_point_energy_eV": 0.405, "harmonic_wavenumbers_cm⁻¹": "93 105 120 164 343 398 497 821 3986", "atoms_Å": "Ti 0.000 0.000 0.000; Cl -0.548 0.899 -1.949; Cl 2.049 -0.778 0.326; O -1.195 -0.097 1.293; H -1.841 -0.154 1.994"}}, {"species": "TiCl2(OH)⁺", "spin": "singlet", "spins_relaxed": ["singlet", "triplet"], "starts_relaxed": {"by the learned potential": 26, "by DFT": 8}, "in_ωB97X-D3(BJ)": {"parts": [{"part": "Ti", "count": 1, "Hirshfeld_charge_e": 0.91}, {"part": "Cl", "count": 2, "distances_Å": {"Ti–Cl": 2.11}, "Hirshfeld_charge_e": 0.03}, {"part": "OH", "count": 1, "distances_Å": {"Ti–O": 1.698}, "Hirshfeld_charge_e": 0.03}], "angles_degrees": {"Cl–Ti–Cl": [113], "Cl–Ti–O": [113]}, "zero_point_energy_eV": 0.432, "harmonic_wavenumbers_cm⁻¹": "106 145 178 218 475 514 586 937 3816", "atoms_Å": "Ti 0.000 0.000 0.000; Cl -0.647 -0.031 -2.008; Cl 1.777 -1.092 0.318; O -1.229 -0.380 1.109; H -1.925 -0.798 1.635"}}, {"species": "TiCl2(OH)⁻", "spin": "triplet", "⟨S²⟩_in_ωB97M-V": 2.0, "spins_relaxed": ["singlet", "triplet"], "electronic_energies_of_other_low_spins_over_this_one_eV": {"singlet": {"ωB97M-V": 0.21, "PBE0-D3(BJ)": 0.25, "r²SCAN-D4": 0.18, "B2GP-PLYP-D3(BJ)": 0.27, "note": "This is a mixture of spins (⟨S²⟩ is 0.77 in ωB97M-V), so the pure singlet's gap may differ much."}}, "starts_relaxed": {"by the learned potential": 44, "by DFT": 15}, "in_ωB97X-D3(BJ)": {"parts": [{"part": "Ti", "count": 1, "Hirshfeld_charge_e": 0.15, "Hirshfeld_spin": 1.88}, {"part": "Cl", "count": 2, "distances_Å": {"Ti–Cl": 2.374}, "Hirshfeld_charge_e": -0.42, "Hirshfeld_spin": 0.05}, {"part": "OH", "count": 1, "distances_Å": {"Ti–O": 1.863}, "Hirshfeld_charge_e": -0.3, "Hirshfeld_spin": 0.02}], "angles_degrees": {"Cl–Ti–Cl": [112], "Cl–Ti–O": [124]}, "zero_point_energy_eV": 0.354, "harmonic_wavenumbers_cm⁻¹": "96i 40 91 111 140 304 348 645 4037", "atoms_Å": "Ti 0.000 0.000 0.000; Cl -0.441 0.646 -2.241; Cl 2.317 -0.340 0.400; O -1.316 -0.220 1.300; H -2.034 -0.285 1.919"}}], "notes_on_the_results": {"doubts": ["CCSD(T) is unsure, since its triples move it by 0.74 eV for the vertical ionisation energy (and over 0.6 eV for the adiabatic ionisation energy).", "TiCl2(OH)⁻ keeps 1 imaginary mode, of up to 96i cm⁻¹, which pushing the atoms that way didn't remove.", "In the reference determinant of B2GP-PLYP-D3(BJ), TiCl(OH)⁻ is a mixture of spins (⟨S²⟩ is 1.08, against 0.75 for a pure doublet), which makes B2GP-PLYP-D3(BJ) less sure."]}, "run_times": ["ωB97X-D3(BJ) relaxations of a neutral species, with its vibrations, and its single points in four functionals and with spin–orbit coupling, and its ions at that structure, its Hartree–Fock orbitals and its dipole in small fields, in PySCF, 4 runs (1 to 5 atoms): 20 to 733 s each on 4 vCPUs (AMD EPYC).", "CCSD(T) in a quadruple-zeta basis, in PySCF, 6 runs (5 atoms): 90 to 775 s each on 16 vCPUs (AMD EPYC).", "search over the ions' shapes, conformers and spins, with the learned potential OrbMol-v2, 2 runs (4 to 5 atoms): 22 to 32 s each on 4 vCPUs (AMD EPYC).", "ωB97X-D3(BJ) relaxations of a cation, with its vibrations, and its single points in four functionals and with spin–orbit coupling, in PySCF, 4 runs (1 to 5 atoms): 14 to 382 s each on 4 vCPUs (AMD EPYC).", "ωB97X-D3(BJ) relaxations of an anion, with its vibrations, and its single points in four functionals and with spin–orbit coupling, in PySCF, 4 runs (1 to 5 atoms): 13 to 1,183 s each on 4 vCPUs (AMD EPYC).", "search over shapes, conformers and spins, with the learned potential OrbMol-v2 (4 atoms): 28 s on 4 vCPUs (AMD EPYC).", "CCSD(T) in a quadruple-zeta basis, in PySCF, 4 runs (3 to 4 atoms): 77 to 580 s each on 8 vCPUs (AMD EPYC).", "CCSD(T) in a quadruple-zeta basis, in PySCF, 6 runs (1 to 2 atoms): 6 to 10 s each on 4 vCPUs (AMD EPYC).", "ωB97X-D3(BJ) relaxations of a neutral species, with its vibrations, and its single points in four functionals and with spin–orbit coupling, in PySCF (3 atoms): 227 s on 4 vCPUs (AMD EPYC)."]}